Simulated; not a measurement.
{"formula": "Ca2Co2O5", "space_group": "P2/c", "property": "band gap and magnetic moments under pressure", "method": {"name": "r²SCAN+U (U = 2.3 eV on Co), from cells of slightly less and more volume with the shape and atoms relaxed, at 0 K", "program": "dft", "known_error": "In our tests of r²SCAN on nine mostly stiff crystals without moments, the gap's dE/d ln V was on average 1.0 eV from the measured one and its dE/dP 7 meV per GPa, though a soft crystal's error per GPa can be many times that, and those tests say nothing of a magnet's slopes."}, "notes": ["The remaining notes are on the crystal's structure and ground state.", "A non-collinear magnetic order, of which none was calculated, may be lower.", "In our tests on oxides, the gap in r²SCAN with a U missed measured ones by 0.5 eV on average, and was about as often too wide as too narrow.", "r²SCAN+U can choose the wrong magnetic order, or give one to a crystal that really has none."], "caution": "Some of these results are doubtful; see the notes after them.", "structure": {"cell": {"a": 14.811, "b": 5.333, "c": 11.049, "beta": 90.05}, "sites": [["Ca", "4g", 0.1086, 0.0202, 0.2403], ["Ca", "4g", 0.1092, 0.486, 0.0096], ["Ca", "4g", 0.3911, 0.0212, 0.2402], ["Ca", "4g", 0.3916, 0.4874, 0.0098], ["Co", "2a", 0, 0, 0], ["Co", "2d", 0.5, 0, 0], ["Co", "2e", 0, 0.5066, 0.25], ["Co", "2f", 0.5, 0.5104, 0.25], ["Co", "4g", 0.2501, 0.4466, 0.7793], ["Co", "4g", 0.2501, 0.0454, 0.4719], ["O", "4g", 0.0113, 0.2308, 0.8737], ["O", "4g", 0.0159, 0.2701, 0.3774], ["O", "4g", 0.1395, 0.4958, 0.2177], ["O", "4g", 0.1405, 0.0247, 0.0328], ["O", "4g", 0.2497, 0.0881, 0.8093], ["O", "4g", 0.2504, 0.4046, 0.4391], ["O", "4g", 0.3606, 0.4965, 0.2177], ["O", "4g", 0.3599, 0.025, 0.0321], ["O", "4g", 0.4844, 0.2639, 0.3754], ["O", "4g", 0.4888, 0.2317, 0.8726]], "relaxed_in": "r²SCAN+U (U = 2.3 eV on Co)", "starting_structure": "a calculated one from the Materials Project"}, "values": {"gap_slope_with_pressure_meV_per_GPa": -7.4, "gap_slope_with_log_volume_eV": 1.02, "least_direct_gap_slope_with_log_volume_eV": 0.83, "log_moment_slope_with_log_volume": 0.15, "hydrostatic_bulk_modulus_GPa": 138}, "ground_state": {"method": "r²SCAN+U", "program": "dft", "energy_above_hull_meV_per_atom": 61, "band_gap_eV": 1.06, "magnetic_order": "ferrimagnetic", "kind_of_order_is_decided_in_this_method": false}, "notes_on_the_results": {"notes": ["With 2% less and more volume (steps of 0.02 in ln V), and the shape and atoms relaxed, in the same magnetic order, the pressure changes by +2.88 and −2.64 GPa, which is a bulk modulus of 138 GPa. Each 1% of volume changes a by 0.29%, b by 0.43% and c by 0.28%, and the angles too.", "The r²SCAN+U gap changes by −23 meV when squeezed and by +18 meV when stretched, so dE/d ln V is 1.02 eV and dE/dP is −7.4 meV per GPa.", "The least direct gap changes by −18 meV when squeezed and by +15 meV when stretched, so its dE/d ln V is 0.83 eV and its dE/dP is −6.0 meV per GPa.", "The integral of the spin density's size, which is 0.77 μB per atom, changes by −0.31% when squeezed and by +0.29% when stretched, so d ln m/d ln V is 0.15.", "A small strain leads to a lower energy, so the structure may be unstable, and these results are for it with its symmetry kept.", "A slope of under 1 eV in the volume is within the method's error, so even its sign is unsure.", "The remaining notes are on the crystal's structure and ground state.", "The crystal's structure is within 0.1 Å of space group Pbcm.", "The magnetic order is undecided, since the runs disagree on how the lowest states rank. Its opposed Co moments are equal, as in an antiferromagnet, and it counts as ferrimagnetic only because no symmetry relates their sites."]}, "run_times": {"this_property": ["r²SCAN+U relaxation in a fixed cell, 7 runs (72 atoms, 48 k-points, spin-polarised): from 89 s (1 step) to 11 min (6 steps) on 16 vCPUs, summing to 51 min.", "r²SCAN+U single point with band energies, 3 runs (72 atoms, 48 k-points, bands at 38 k-points, spin-polarised): 3.2 to 3.9 min each on 16 vCPUs (Intel Xeon), summing to 10 min.", "Together these used 16 vCPU-hours."]}}